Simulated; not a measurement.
{"material": "amorphous SiO₂/largely crystalline HfO₂ with an oxide layer of 50% Ta and 50% Y, at 3.6×10¹⁴ cations/cm²", "family": "thinner and thicker dipole layers between amorphous silica and largely crystalline hafnia", "design": {"dopant": "Y", "codopant": "Ta", "share": 50, "cations": 4}, "added_cations_1e14_per_cm2": {"Ta": 1.81, "Y": 1.81}, "method": "Learned potentials made this structure. NEP89 quenched the two films, and PET-MAD relaxed them, and then, with every mass set to 25 u, melted the middle of the stack at 5000 K, held it at 3200 K for 4.5 ps, cooled it to 1400 K in 9 ps and then to 100 K, and relaxed it. r²SCAN at 500 eV (PAW, Γ point, dipole correction) then relaxed it for up to 12 steps, towards 0.12 eV/Å. Atoms tagged 0 stayed where the potentials put them, and those tagged 2 moved as one body. The undoped stacks' and crystalline oxides' values were calculated beforehand in the DFT code, with the same PAW files. A threshold shift is the vacuum step of a blank, which is the same stack with a layer of HfO₂, less this stack's. The blank's layer has as many cations as this one. What HSE06 adds to the blank is taken from a blank with eight. No cell was tested for whether bonds still join the silica to the hafnia.", "check_against_measurements": "At this dose the method failed its check. With La, Al and Y, mean shifts from the blank were 0.165 V off, where predicting no shift gives 0.166, though the three came out in the measured order. From the stack with no layer, which wasn't the check's zero, they were 0.05 V off. The measured values were interpolated or scaled from other doses, and the other elements and quantities are unchecked at this one. Measured with Ta alone, in other stacks: about +0.1 V from a cap of unknown dose (Sato et al., VLSI Symposium 2008). Measured with Y alone, in other stacks: −0.14 V for 0.1 nm of its oxide, and −0.22 V for 0.7 nm (Zheng et al., IEEE Transactions on Electron Devices, 2022).", "limits": "There is no silicon channel, gate metal or fixed charge, and the layer was put at the interface by hand. The potentials have no explicit long-range electrostatics. PET-MAD's energies favour large dipoles more than r²SCAN's do, so it probably exaggerates differences between layers. The slab's free faces can set its gap. The melt's height is fixed by an assumed volume for each oxide, which the added thickness mostly repeats.", "note": "This is one small glass. Its step scatters from glass to glass by 0.6 to 1.2 V, depending on the layer, so only the mean of many is a prediction. A state's shares are as the DFT code divides it among the atoms, and another division would give other shares.", "zero_of_the_shifts": "The blank only adds HfO₂ to HfO₂, which should shift nothing, yet its vacuum step lies 0.21 ± 0.05 V from that of the stack with no layer, for an unknown cause. So the zero of these shifts is unsure by about that much, and those from the blank were mostly more negative than the measured ones. This layer's mean shift is negative from the blank and positive from the stack with no layer, so the calculation doesn't show which way it moves a threshold.", "threshold_shift_of_all_cells_V": {"mean": -0.13, "standard_error": 0.082, "cells": 127, "mean_from_the_stack_with_no_layer": 0.084}, "r2SCAN": {"vacuum_step_hafnia_less_silica_eV": -1.91, "slab_gap_eV": 4.4, "highest_filled_state_shares": {"O": 0.95, "Si": 0.0, "Hf": 0.05, "Ta": 0.0, "Y": 0.0}, "lowest_empty_state_shares": {"O": 0.39, "Si": 0.0, "Hf": 0.6, "Ta": 0.01, "Y": 0.0}, "threshold_shift_V": 1.232, "largest_force_left_eV_per_angstrom": 0.097, "dopants": {"Ta": {"effective_coordination_number": 4.2, "oxygen_bond_angstrom": 1.891, "share_of_its_oxygens_on_Si": 0.44, "share_of_its_oxygens_on_Hf": 0.44}, "Y": {"effective_coordination_number": 4.15, "oxygen_bond_angstrom": 2.177, "share_of_its_oxygens_on_Si": 0.56, "share_of_its_oxygens_on_Hf": 0.33}}, "Si_O_Si_bridges": 41, "oxygens_on_one_Si": 14, "O_O_bonds": 0}, "structure_from_the_learned_potentials": {"cell_angstrom": [10.5, 10.5, 28.0], "elements": "O Si O Si O O O O O O Si O Si O O O O Si O Si O O O Si O O Si O O O O Si Si Si O O Si O Si O O O O O O O Si Si Si O Si O Si Si O Si O O O O Si O Si Si O O O O O O Si O O Hf O O O O O O O Hf O O Hf O O Hf Hf Hf Hf O O O O O Hf O O O O O Hf O Hf Hf Hf O Hf O Hf Hf O O O Hf O Hf Hf O O O O Hf O O O O O O Hf O O Hf O O Hf O O Hf Hf O O O Ta O O Ta O O O Y O O O Y", "tags": "100011000101101101011011100110011111000111001110001001111000010000000100112112122211122211122211212112212121122112112112212212222112221121122211111111111111", "positions_angstrom": [[1.268, 3.724, 9.675], [8.499, 0.38, 6.528], [6.005, 5.307, 8.12], [9.253, 5.872, 7.063], [6.146, 2.685, 11.841], [7.163, 3.968, 9.833], [2.183, 1.842, 8.309], [8.112, 10.235, 7.971], [0.698, 2.908, 6.388], [6.346, 9.083, 9.619], [9.8, 2.844, 7.235], [0.051, 5.829, 10.303], [1.003, 2.176, 9.388], [5.594, 0.103, 7.502], [2.293, 1.496, 13.197], [8.368, 2.072, 11.365], [1.512, 9.627, 7.977], [6.886, 1.298, 11.315], [10.091, 1.973, 8.572], [9.593, 7.06, 9.904], [4.503, 3.969, 10.02], [7.318, 10.379, 5.516], [6.557, 1.086, 9.77], [4.038, 4.605, 11.455], [6.477, 0.103, 12.332], [7.854, 5.862, 6.231], [1.434, 7.113, 6.214], [10.325, 0.741, 13.217], [2.692, 8.328, 9.988], [1.994, 0.681, 5.948], [9.397, 4.352, 7.602], [9.831, 8.137, 15.129], [1.15, 0.8, 12.287], [3.44, 2.454, 13.794], [1.41, 5.406, 14.813], [0.517, 4.141, 12.221], [5.011, 2.874, 6.313], [5.503, 6.865, 6.013], [4.252, 7.87, 6.021], [8.277, 7.146, 10.815], [1.778, 7.392, 12.399], [1.662, 9.805, 11.963], [9.069, 6.907, 8.326], [4.816, 9.271, 5.305], [0.09, 8.318, 10.347], [2.642, 5.354, 11.108], [7.512, 3.492, 11.322], [2.5, 8.381, 8.369], [2.096, 2.129, 6.704], [8.59, 2.023, 6.506], [1.509, 8.442, 11.137], [5.71, 4.23, 5.732], [5.738, 3.947, 8.996], [1.116, 4.767, 10.885], [7.922, 4.612, 12.401], [6.04, 0.557, 13.923], [3.688, 3.593, 12.668], [1.685, 7.072, 7.833], [0.053, 6.23, 6.095], [9.991, 10.393, 6.222], [1.025, 9.971, 6.447], [5.082, 4.824, 14.781], [6.66, 10.376, 8.683], [6.28, 5.552, 6.519], [3.852, 8.416, 7.487], [5.303, 1.534, 5.431], [3.381, 3.003, 6.279], [5.571, 2.79, 7.858], [1.128, 8.597, 5.619], [7.396, 1.255, 14.508], [5.718, 0.02, 5.878], [2.946, 6.941, 5.528], [4.577, 0.002, 19.07], [8.075, 9.185, 17.321], [6.38, 9.264, 20.875], [5.277, 5.591, 11.962], [9.929, 6.943, 14.059], [6.378, 4.017, 20.877], [9.569, 0.271, 16.818], [8.13, 3.691, 22.688], [8.13, 8.943, 22.688], [4.628, 5.132, 21.17], [2.993, 3.036, 15.289], [1.056, 5.387, 19.109], [9.966, 1.278, 18.517], [9.879, 9.265, 20.872], [1.136, 1.249, 22.635], [8.129, 10.38, 21.162], [1.167, 3.816, 16.365], [2.79, 9.574, 18.403], [8.233, 4.21, 17.03], [9.882, 1.291, 20.681], [4.63, 1.249, 22.634], [2.876, 4.018, 20.877], [4.83, 1.634, 14.02], [8.779, 9.348, 14.94], [4.63, 10.379, 21.163], [6.364, 10.267, 17.009], [1.127, 3.689, 22.695], [6.349, 4.98, 17.157], [8.235, 7.825, 18.808], [6.379, 6.542, 20.685], [2.878, 7.795, 22.267], [0.719, 2.614, 17.815], [2.878, 2.542, 22.262], [4.574, 4.048, 16.553], [9.879, 2.545, 22.263], [6.715, 7.122, 13.577], [9.298, 0.928, 14.875], [1.125, 8.942, 22.689], [1.129, 5.13, 21.17], [10.062, 6.684, 18.481], [1.393, 7.819, 18.366], [2.882, 1.295, 20.675], [8.116, 0.05, 18.982], [2.831, 6.314, 18.615], [4.625, 3.689, 22.691], [6.483, 6.517, 18.524], [4.814, 8.785, 16.113], [9.882, 4.014, 20.876], [8.122, 1.252, 22.632], [7.836, 4.736, 14.998], [1.135, 6.502, 22.639], [1.128, 10.381, 21.162], [8.212, 5.319, 18.842], [2.884, 6.545, 20.683], [2.878, 9.27, 20.88], [9.879, 6.541, 20.685], [8.131, 6.501, 22.641], [10.107, 2.909, 15.247], [6.224, 1.109, 18.459], [6.377, 1.292, 20.676], [4.63, 8.939, 22.688], [6.38, 7.793, 22.267], [4.02, 7.89, 18.032], [10.078, 5.105, 16.962], [9.879, 7.797, 22.264], [6.481, 7.763, 16.913], [9.525, 7.72, 16.685], [6.377, 2.544, 22.26], [8.131, 5.131, 21.168], [4.629, 6.498, 22.645], [1.057, 0.017, 19.008], [4.694, 5.49, 19.054], [6.495, 5.36, 13.692], [8.166, 2.457, 17.923], [5.24, 2.459, 17.431], [1.844, 7.155, 14.274], [0.932, 8.595, 15.108], [3.331, 10.003, 16.621], [2.839, 4.86, 17.161], [9.824, 4.761, 13.816], [5.536, 9.663, 14.503], [0.973, 1.412, 10.798], [3.511, 7.527, 14.988], [6.442, 7.837, 11.308]]}, "structure_after_r2SCAN": {"cell_angstrom": [10.5, 10.5, 28.0], "elements": "O Si O Si O O O O O O Si O Si O O O O Si O Si O O O Si O O Si O O O O Si Si Si O O Si O Si O O O O O O O Si Si Si O Si O Si Si O Si O O O O Si O Si Si O O O O O O Si O O Hf O O O O O O O Hf O O Hf O O Hf Hf Hf Hf O O O O O Hf O O O O O Hf O Hf Hf Hf O Hf O Hf Hf O O O Hf O Hf Hf O O O O Hf O O O O O O Hf O O Hf O O Hf O O Hf Hf O O O Ta O O Ta O O O Y O O O Y", "tags": "100011000101101101011011100110011111000111001110001001111000010000000100112112122211122211122211212112212121122112112112212212222112221121122211111111111111", "positions_angstrom": [[1.193, 3.789, 9.572], [8.499, 0.38, 6.528], [6.005, 5.307, 8.12], [9.253, 5.872, 7.063], [6.162, 2.723, 11.798], [7.177, 3.962, 9.778], [2.183, 1.842, 8.309], [8.112, 10.235, 7.971], [0.698, 2.908, 6.388], [6.303, 9.126, 9.635], [9.8, 2.844, 7.235], [-0.028, 5.885, 10.356], [1.003, 2.216, 9.356], [5.594, 0.103, 7.502], [2.217, 1.513, 13.206], [8.393, 2.14, 11.35], [1.512, 9.627, 7.977], [6.92, 1.355, 11.248], [10.091, 1.973, 8.572], [9.559, 7.131, 9.894], [4.491, 3.97, 10.001], [7.318, 10.379, 5.516], [6.614, 1.133, 9.711], [3.972, 4.624, 11.4], [6.483, 0.129, 12.212], [7.854, 5.862, 6.231], [1.434, 7.113, 6.214], [10.27, 0.702, 13.054], [2.715, 8.34, 9.971], [1.994, 0.681, 5.948], [9.397, 4.352, 7.602], [9.711, 8.224, 14.888], [1.147, 0.815, 12.225], [3.38, 2.484, 13.746], [1.29, 5.453, 14.61], [0.475, 4.091, 12.131], [5.011, 2.874, 6.313], [5.503, 6.865, 6.013], [4.252, 7.87, 6.021], [8.263, 7.318, 10.818], [1.712, 7.398, 12.266], [1.704, 9.834, 11.9], [9.069, 6.907, 8.326], [4.816, 9.271, 5.305], [0.089, 8.389, 10.253], [2.584, 5.362, 11.034], [7.52, 3.547, 11.275], [2.5, 8.381, 8.369], [2.096, 2.129, 6.704], [8.59, 2.023, 6.506], [1.496, 8.491, 11.056], [5.71, 4.23, 5.732], [5.738, 3.947, 8.996], [1.057, 4.786, 10.822], [7.862, 4.731, 12.28], [5.972, 0.587, 13.784], [3.63, 3.588, 12.59], [1.685, 7.072, 7.833], [0.053, 6.23, 6.095], [9.991, 10.393, 6.222], [1.025, 9.971, 6.447], [4.982, 4.874, 14.727], [6.66, 10.376, 8.683], [6.28, 5.552, 6.519], [3.852, 8.416, 7.487], [5.303, 1.534, 5.431], [3.381, 3.003, 6.279], [5.571, 2.79, 7.858], [1.128, 8.597, 5.619], [7.304, 1.311, 14.373], [5.718, 0.02, 5.878], [2.946, 6.941, 5.528], [4.443, 0.078, 18.785], [7.922, 9.266, 17.038], [6.231, 9.335, 20.578], [5.182, 5.617, 11.933], [9.842, 7.026, 13.832], [6.229, 4.088, 20.579], [9.459, 0.312, 16.567], [7.982, 3.762, 22.39], [7.981, 9.013, 22.391], [4.479, 5.202, 20.873], [2.928, 3.097, 15.213], [0.906, 5.484, 18.835], [9.825, 1.346, 18.25], [9.73, 9.336, 20.575], [0.988, 1.32, 22.338], [7.98, 10.451, 20.865], [1.087, 3.858, 16.131], [2.649, 9.699, 18.108], [8.16, 4.251, 16.802], [9.733, 1.361, 20.384], [4.482, 1.32, 22.337], [2.728, 4.089, 20.58], [4.76, 1.643, 13.923], [8.646, 9.416, 14.676], [4.482, 10.45, 20.866], [6.225, 10.375, 16.712], [0.978, 3.76, 22.398], [6.323, 5.08, 16.942], [8.083, 7.909, 18.54], [6.23, 6.612, 20.388], [2.73, 7.866, 21.969], [0.566, 2.707, 17.606], [2.73, 2.613, 21.965], [4.47, 4.25, 16.558], [9.731, 2.615, 21.966], [6.645, 7.132, 13.591], [9.22, 1.006, 14.662], [0.976, 9.013, 22.392], [0.98, 5.2, 20.872], [9.914, 6.755, 18.198], [1.22, 7.921, 18.069], [2.733, 1.366, 20.378], [7.969, 0.103, 18.703], [2.651, 6.452, 18.334], [4.476, 3.76, 22.393], [6.397, 6.609, 18.255], [4.669, 8.872, 15.874], [9.734, 4.085, 20.579], [7.973, 1.323, 22.335], [7.751, 4.657, 14.814], [0.986, 6.572, 22.342], [0.979, 10.452, 20.864], [8.127, 5.399, 18.607], [2.735, 6.616, 20.385], [2.729, 9.34, 20.583], [9.73, 6.612, 20.388], [7.982, 6.572, 22.343], [10.032, 2.94, 15.014], [6.095, 1.185, 18.193], [6.229, 1.362, 20.379], [4.482, 9.009, 22.391], [6.231, 7.864, 21.97], [3.86, 8.017, 17.782], [9.966, 5.177, 16.687], [9.731, 7.868, 21.967], [6.319, 7.856, 16.673], [9.351, 7.781, 16.423], [6.228, 2.614, 21.963], [7.982, 5.202, 20.87], [4.481, 6.569, 22.347], [0.908, 0.098, 18.728], [4.537, 5.511, 18.656], [6.364, 5.38, 13.594], [8.023, 2.493, 17.678], [5.073, 2.594, 17.324], [1.721, 7.207, 14.123], [0.811, 8.666, 14.938], [3.198, 10.129, 16.334], [2.633, 5.027, 16.904], [9.734, 4.837, 13.636], [5.448, 9.649, 14.236], [1.033, 1.469, 10.763], [3.398, 7.582, 14.828], [6.466, 8.063, 11.413]]}, "run_times": ["melt and quench of 2 cells with the learned potential PET-MAD, 64 runs (156 atoms): 2,221 to 5,518 s each on 4 vCPUs (AMD EPYC, Intel Xeon).", "r²SCAN relaxation, 127 runs (156 atoms): 96 to 543 s each on 16 vCPUs (AMD EPYC, Intel Xeon).", "HSE06 single point, 4 runs (156 atoms): 345 to 803 s each on 16 vCPUs (AMD EPYC, Intel Xeon)."]}